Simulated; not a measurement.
{"material": "amorphous SiO₂/largely crystalline HfO₂ with an oxide layer of 75% Sr and 25% Ta", "family": "dipole layers between amorphous silica and largely crystalline hafnia", "design": {"dopant": "Sr", "codopant": "Ta", "share": 25}, "added_cations_1e14_per_cm2": {"Sr": 5.44, "Ta": 1.81}, "method": "Learned potentials made this structure. NEP89 quenched the two films, and PET-MAD relaxed them, and then, with every mass set to 25 u, melted the middle of the stack at 5000 K, held it at 3200 K for 4.5 ps, cooled it to 1400 K in 9 ps and then to 100 K, and relaxed it. r²SCAN at 500 eV (PAW, Γ point, dipole correction) then relaxed it for up to 12 steps, towards 0.12 eV/Å. Atoms tagged 0 stayed where the potentials put them, and those tagged 2 moved as one body. The undoped stacks' and crystalline oxides' values were calculated beforehand in the DFT code, with the same PAW files. A threshold shift is the vacuum step of a blank, which is the same stack with a layer of HfO₂, less this stack's.", "check_against_measurements": "This method missed its check: for six elements, differences between mean shifts were 0.32 V off, where 0.25 was allowed and predicting no change gives 0.44. That supports a large change's direction, and not its size. The other quantities are unchecked. Measured with Sr alone, in other stacks: the most negative of five caps of unknown dose (Kirsch et al., Applied Physics Letters, 2008), whose shifts were 0.25 to 0.6 V in size (Sivasubramani et al., VLSI Symposium 2007).", "limits": "There is no silicon channel, gate metal or fixed charge, and the layer was put at the interface by hand. The potentials have no explicit long-range electrostatics. PET-MAD's energies favour large dipoles more than r²SCAN's do, so it probably exaggerates differences between layers. The slab's free faces can set its gap. The melt's height is fixed by an assumed volume for each oxide, which the added thickness mostly repeats.", "note": "This is one small glass. Its step scatters from glass to glass by 0.6 to 1.2 V, depending on the layer, so only the mean of many is a prediction. A state's shares are as the DFT code divides it among the atoms, and another division would give other shares.", "zero_of_the_shifts": "The blank only adds HfO₂ to HfO₂, which should shift nothing, yet its vacuum step lies 0.26 ± 0.05 V from that of the stack with no layer, for an unknown cause. So the zero of these shifts is unsure by about that much, and those from the blank were mostly more negative than the measured ones.", "threshold_shift_of_all_cells_V": {"mean": -0.908, "standard_error": 0.078, "cells": 128, "mean_from_the_stack_with_no_layer": -0.643}, "r2SCAN": {"vacuum_step_hafnia_less_silica_eV": -1.629, "slab_gap_eV": 3.963, "highest_filled_state_shares": {"Si": 0.02, "O": 0.96, "Hf": 0.0, "Sr": 0.01, "Ta": 0.0}, "lowest_empty_state_shares": {"Si": 0.01, "O": 0.37, "Hf": 0.08, "Sr": 0.03, "Ta": 0.51}, "threshold_shift_V": -0.288, "largest_force_left_eV_per_angstrom": 0.084, "dopants": {"Sr": {"effective_coordination_number": 5.51, "oxygen_bond_angstrom": 2.533, "share_of_its_oxygens_on_Si": 0.6, "share_of_its_oxygens_on_Hf": 0.28}, "Ta": {"effective_coordination_number": 4.66, "oxygen_bond_angstrom": 1.917, "share_of_its_oxygens_on_Si": 0.25, "share_of_its_oxygens_on_Hf": 0.38}}, "Si_O_Si_bridges": 43, "oxygens_on_one_Si": 11, "O_O_bonds": 0}, "structure_from_the_learned_potentials": {"cell_angstrom": [10.5, 10.5, 29.0], "elements": "Si Si O O Si O Si O O O O O Si O O O Si O O O O Si O O Si O O O O O Si O O O O O O Si O O Si O O O Si O O O O O O Si O Si O O O Si O Si Si O Si Si Si Si Si O Si O Si O O O O Hf O Hf O O Hf O O Hf Hf Hf O Hf Hf O Hf O O O O O O O O Hf Hf O O O Hf Hf O Hf O O O O O Hf O O Hf Hf O O O Hf O O O O O Hf O O O Hf Hf O O O O Hf Hf Hf O O O O O O O O O Sr Sr O O O Ta Sr Sr Sr O Sr O Ta O", "tags": "1110110010101001010011110011100110001110111001110010000001111010000001102221222211111211211112222121222122122211211222111121112111222122112121211111111111111111111", "positions_angstrom": [[0.276, 7.393, 11.08], [10.079, 4.532, 11.323], [9.741, 7.612, 9.856], [8.092, 8.083, 7.696], [0.088, 2.424, 8.978], [10.198, 7.701, 12.536], [3.524, 4.917, 7.721], [3.116, 3.634, 6.777], [5.092, 7.986, 10.915], [4.098, 6.416, 5.229], [1.57, 8.358, 10.753], [0.769, 2.7, 5.8], [4.408, 7.287, 12.158], [2.774, 8.664, 6.199], [2.64, 6.227, 7.362], [7.59, 1.81, 9.712], [5.498, 5.743, 5.862], [0.036, 3.393, 10.278], [1.29, 6.825, 5.274], [4.812, 10.078, 5.793], [5.88, 9.934, 9.885], [4.343, 4.67, 10.726], [0.572, 5.771, 11.051], [3.433, 10.435, 10.821], [6.309, 0.128, 5.987], [5.06, 5.32, 7.368], [7.86, 8.058, 14.437], [7.344, 7.335, 10.572], [3.526, 4.628, 9.314], [6.863, 2.955, 7.431], [2.055, 2.389, 6.756], [5.051, 1.66, 9.158], [3.774, 5.88, 11.67], [10.346, 6.828, 7.615], [1.585, 2.335, 8.314], [8.13, 5.674, 8.709], [5.469, 7.046, 13.383], [8.679, 0.8, 10.468], [1.566, 10.347, 12.637], [6.619, 6.899, 5.805], [1.523, 1.425, 15.907], [10.013, 0.987, 9.505], [6.622, 9.252, 12.53], [3.594, 10.123, 8.228], [2.75, 7.057, 5.968], [8.457, 4.914, 11.176], [5.996, 4.961, 10.396], [8.191, 9.77, 10.652], [6.418, 1.572, 5.228], [9.166, 7.465, 5.374], [8.841, 1.47, 11.93], [3.431, 10.082, 6.622], [10.021, 4.987, 5.863], [7.791, 7.989, 6.088], [2.642, 0.963, 6.258], [6.151, 4.342, 5.254], [6.517, 0.387, 7.572], [6.344, 8.365, 13.915], [3.28, 8.372, 12.718], [4.466, 0.126, 9.524], [2.418, 9.39, 11.69], [9.66, 3.036, 7.783], [7.4, 5.772, 10.202], [9.029, 7.041, 8.535], [10.364, 6.546, 6.004], [6.956, 3.012, 5.798], [6.589, 1.735, 8.458], [8.534, 3.008, 5.401], [9.867, 3.431, 6.209], [10.196, 4.091, 12.905], [6.608, 8.838, 10.9], [7.341, 9.453, 5.535], [6.012, 7.429, 23.766], [8.404, 9.178, 21.758], [3.204, 0.428, 23.713], [5.461, 4.152, 18.23], [5.683, 2.178, 21.955], [9.821, 0.425, 22.244], [6.012, 0.429, 23.766], [3.155, 9.179, 21.756], [0.304, 7.39, 18.086], [9.565, 2.12, 18.151], [1.462, 5.625, 17.952], [3.066, 2.2, 19.634], [0.22, 3.972, 18.121], [7.156, 9.178, 23.343], [1.776, 7.385, 19.786], [8.333, 2.169, 19.706], [4.57, 7.428, 22.239], [4.203, 5.802, 18.123], [2.852, 9.148, 19.611], [0.958, 2.196, 14.545], [6.718, 5.84, 18.118], [5.683, 5.678, 21.954], [3.154, 2.179, 21.757], [0.762, 0.425, 23.769], [3.154, 5.682, 21.757], [0.382, 0.297, 16.248], [8.452, 3.929, 23.718], [8.182, 5.695, 19.604], [1.908, 5.675, 23.344], [6.012, 3.929, 23.768], [0.433, 9.177, 21.956], [4.229, 9.129, 18.039], [7.157, 5.678, 23.344], [1.907, 2.176, 23.344], [9.558, 3.959, 20.052], [7.157, 2.177, 23.344], [0.762, 3.926, 23.772], [3.203, 3.928, 23.712], [6.76, 9.048, 18.093], [4.274, 7.488, 20.128], [8.404, 2.179, 21.76], [5.562, 7.439, 18.594], [1.817, 0.58, 19.628], [3.204, 7.429, 23.715], [9.82, 7.426, 22.244], [4.571, 3.929, 22.24], [4.315, 0.361, 20.075], [7.048, 3.709, 19.413], [6.531, 1.018, 16.679], [2.774, 5.636, 19.576], [0.432, 5.676, 21.957], [4.53, 2.185, 18.221], [9.457, 5.645, 18.085], [9.494, 7.427, 20.015], [0.432, 2.176, 21.959], [5.495, 0.309, 18.282], [4.274, 3.993, 20.069], [1.739, 3.753, 19.578], [0.764, 7.426, 23.769], [1.909, 9.175, 23.343], [9.82, 3.926, 22.245], [9.456, 9.249, 18.149], [8.453, 7.428, 23.719], [8.453, 0.427, 23.717], [7.042, 0.585, 19.553], [8.165, 9.14, 19.685], [4.572, 0.43, 22.241], [0.289, 0.338, 18.298], [5.682, 9.179, 21.953], [9.558, 0.386, 20.128], [8.404, 5.68, 21.759], [8.597, 1.438, 14.951], [7.809, 3.686, 14.21], [6.983, 7.435, 20.035], [5.6, 1.942, 13.943], [5.52, 9.076, 15.09], [5.928, 3.685, 16.344], [9.544, 6.385, 14.509], [3.099, 8.986, 15.551], [1.537, 9.148, 18.049], [0.15, 7.577, 16.178], [1.533, 2.304, 17.331], [9.653, 2.998, 14.451], [3.165, 1.754, 13.081], [9.545, 9.904, 13.043], [6.759, 2.951, 11.943], [10.011, 3.987, 15.94], [8.151, 9.684, 16.164], [2.949, 0.838, 15.497], [6.717, 2.362, 15.288], [4.324, 3.328, 11.577]]}, "structure_after_r2SCAN": {"cell_angstrom": [10.5, 10.5, 29.0], "elements": "Si Si O O Si O Si O O O O O Si O O O Si O O O O Si O O Si O O O O O Si O O O O O O Si O O Si O O O Si O O O O O O Si O Si O O O Si O Si Si O Si Si Si Si Si O Si O Si O O O O Hf O Hf O O Hf O O Hf Hf Hf O Hf Hf O Hf O O O O O O O O Hf Hf O O O Hf Hf O Hf O O O O O Hf O O Hf Hf O O O Hf O O O O O Hf O O O Hf Hf O O O O Hf Hf Hf O O O O O O O O O Sr Sr O O O Ta Sr Sr Sr O Sr O Ta O", "tags": "1110110010101001010011110011100110001110111001110010000001111010000001102221222211111211211112222121222122122211211222111121112111222122112121211111111111111111111", "positions_angstrom": [[0.308, 7.405, 10.979], [10.062, 4.56, 11.203], [9.716, 7.693, 9.826], [8.092, 8.083, 7.696], [0.087, 2.397, 8.954], [10.299, 7.694, 12.46], [3.524, 4.917, 7.721], [3.116, 3.634, 6.777], [5.069, 7.945, 10.799], [4.098, 6.416, 5.229], [1.618, 8.333, 10.611], [0.769, 2.7, 5.8], [4.37, 7.243, 12.034], [2.774, 8.664, 6.199], [2.64, 6.227, 7.362], [7.619, 1.786, 9.698], [5.498, 5.743, 5.862], [0.031, 3.375, 10.235], [1.29, 6.825, 5.274], [4.812, 10.078, 5.793], [5.898, 9.926, 9.861], [4.302, 4.663, 10.677], [0.548, 5.784, 10.868], [3.462, 10.431, 10.794], [6.309, 0.128, 5.987], [5.06, 5.32, 7.368], [7.796, 7.878, 14.301], [7.35, 7.34, 10.583], [3.484, 4.577, 9.285], [6.863, 2.955, 7.431], [2.055, 2.389, 6.756], [5.07, 1.666, 9.177], [3.671, 5.874, 11.558], [10.346, 6.828, 7.615], [1.585, 2.335, 8.314], [8.13, 5.674, 8.709], [5.424, 6.903, 13.233], [8.717, 0.801, 10.489], [1.554, 10.286, 12.521], [6.619, 6.899, 5.805], [1.421, 1.26, 15.601], [10.03, 0.958, 9.495], [6.494, 9.19, 12.513], [3.594, 10.123, 8.228], [2.75, 7.057, 5.968], [8.433, 4.914, 11.118], [5.952, 4.99, 10.35], [8.178, 9.803, 10.739], [6.418, 1.572, 5.228], [9.166, 7.465, 5.374], [8.944, 1.524, 11.928], [3.431, 10.082, 6.622], [10.021, 4.987, 5.863], [7.791, 7.989, 6.088], [2.642, 0.963, 6.258], [6.151, 4.342, 5.254], [6.517, 0.387, 7.572], [6.272, 8.197, 13.83], [3.27, 8.335, 12.621], [4.488, 0.121, 9.501], [2.434, 9.351, 11.584], [9.66, 3.036, 7.783], [7.368, 5.787, 10.176], [9.029, 7.041, 8.535], [10.364, 6.546, 6.004], [6.956, 3.012, 5.798], [6.589, 1.735, 8.458], [8.534, 3.008, 5.401], [9.867, 3.431, 6.209], [10.204, 4.143, 12.773], [6.588, 8.825, 10.889], [7.341, 9.453, 5.535], [5.822, 7.333, 23.345], [8.214, 9.082, 21.337], [3.014, 0.332, 23.292], [5.274, 4.064, 17.825], [5.492, 2.083, 21.534], [9.631, 0.329, 21.823], [5.821, 0.333, 23.345], [2.964, 9.084, 21.335], [0.212, 7.294, 17.706], [9.384, 2.005, 17.754], [1.302, 5.48, 17.586], [2.85, 2.098, 19.196], [0.03, 3.88, 17.762], [6.965, 9.082, 22.922], [1.616, 7.282, 19.354], [8.128, 2.066, 19.287], [4.38, 7.333, 21.818], [4.024, 5.707, 17.701], [2.701, 9.066, 19.221], [0.883, 2.078, 14.262], [6.544, 5.742, 17.703], [5.492, 5.582, 21.533], [2.964, 2.084, 21.336], [0.572, 0.329, 23.348], [2.964, 5.586, 21.336], [0.248, 0.145, 15.856], [8.262, 3.834, 23.297], [8.009, 5.613, 19.169], [1.717, 5.58, 22.923], [5.821, 3.834, 23.346], [0.242, 9.081, 21.535], [4.049, 9.038, 17.651], [6.966, 5.582, 22.923], [1.717, 2.08, 22.923], [9.371, 3.88, 19.62], [6.966, 2.082, 22.923], [0.572, 3.831, 23.351], [3.012, 3.832, 23.291], [6.584, 8.986, 17.738], [4.113, 7.384, 19.708], [8.213, 2.084, 21.338], [5.391, 7.352, 18.156], [1.623, 0.472, 19.313], [3.013, 7.333, 23.294], [9.629, 7.33, 21.823], [4.38, 3.834, 21.819], [4.133, 0.268, 19.662], [6.875, 3.612, 18.98], [6.433, 1.019, 16.404], [2.619, 5.522, 19.172], [0.241, 5.58, 21.536], [4.347, 2.098, 17.82], [9.292, 5.603, 17.642], [9.322, 7.328, 19.627], [0.241, 2.081, 21.538], [5.306, 0.225, 17.896], [4.091, 3.9, 19.652], [1.557, 3.651, 19.216], [0.573, 7.33, 23.348], [1.718, 9.079, 22.922], [9.629, 3.83, 21.824], [9.305, 9.105, 17.73], [8.262, 7.333, 23.298], [8.263, 0.331, 23.296], [6.851, 0.497, 19.18], [8.001, 9.03, 19.271], [4.381, 0.334, 21.82], [0.127, 0.24, 17.944], [5.492, 9.083, 21.532], [9.374, 0.272, 19.706], [8.213, 5.585, 21.338], [8.49, 1.369, 14.702], [7.744, 3.635, 13.954], [6.809, 7.329, 19.605], [5.58, 1.788, 13.64], [5.442, 8.846, 15.035], [5.712, 3.646, 15.932], [9.53, 6.263, 14.318], [2.818, 8.775, 15.288], [1.379, 9.094, 17.698], [0.399, 7.465, 15.794], [1.406, 2.08, 17.067], [9.578, 2.876, 14.139], [3.156, 1.698, 12.922], [9.711, 9.9, 13.059], [6.706, 2.938, 11.751], [9.937, 3.842, 15.655], [7.929, 9.677, 15.85], [2.857, 0.677, 15.241], [6.63, 2.324, 14.991], [4.309, 3.33, 11.527]]}, "run_times": ["melt and quench of 2 cells with the learned potential PET-MAD, 64 runs (163 atoms): 2,571 to 5,003 s each on 4 vCPUs (AMD EPYC, Intel Xeon).", "r²SCAN relaxation, 128 runs (163 atoms): 130 to 856 s each on 16 vCPUs (AMD EPYC, Intel Xeon).", "HSE06 single point, 4 runs (163 atoms): 419 to 709 s each on 16 vCPUs (AMD EPYC, Intel Xeon)."]}